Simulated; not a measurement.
{"material": "amorphous InGaZnO₄", "defect": "interstitial Cl", "method": "These results are calculated by density functional theory, in the hybrid HSE06 unless a key names another functional. The film is modelled by 6 periodic cells, with no surface, which were chosen from 8 for a low energy and a wide gap. First the learned potential PET-MAD-S 1.6 quenched them from the melt at about 60 K/ps, with springs to keep hot anions from pairing. r²SCAN then aged each by keeping whichever of over 100 local disturbances lowered it, and r²SCAN+rVV10 relaxed it to zero stress. Plain r²SCAN then relaxed its atoms once more. Each site is a random hollow of a cell. The film only relaxes about the defect, and isn't melted or annealed with it, so an impurity that was there during growth may be bonded otherwise. The search can move the defect by a bond or more, and to another place at each charge. Our plane-wave PAW DFT code relaxed each charge at fixed volume and spin, first in r²SCAN (500 eV) from distorted starts and from the neighbouring charges' structures, and then in HSE06 (450 eV) from the best of those, at the k-point (¼, ¼, ¼), with Γ too for the band edges. Spin–orbit coupling and zero-point motion are left out. Charged cells have Kumagai and Oba's correction, and vertical levels that of Gake et al., both in our own code, with the film's dielectric constants from perturbation theory in r²SCAN, at Γ in one to three of its cells.", "known_error": "In our tests, mostly on vacancies, H and main-group guests in oxides and nitrides, a site's thermodynamic level in HSE06 moved by 0.05 eV in VASP at the same structures (root mean square), by 0.2 in a cell four times as large, and by 0.2 with 60% more starts, which moved a mean of six sites by 0.1. Most hardly moved, and a few by 1 eV or more. Those starts moved HSE06's vertical levels by 0.4 eV, and formation energies in both HSE06 and r²SCAN by 0.2, apart from two sites in Si₃N₄. Where we compared them, HSE06's gaps of such cells lay from about 1.5 eV under measured ones (SiO₂ and AlN) to about 1 over (Nb₂O₅), so whether a level near an edge is in a real film's gap isn't settled.", "check_against_measurements": "In HSE06, eleven vertical levels in amorphous oxides were 0.9 eV from measured absorption, photoemission and detrapping energies (root mean square), which misses our bar of 0.6, though an absorption also has the attraction that these leave out. The error in a change was 1.2 eV, against 2.1 for predicting none. HSE06's thermodynamic levels in two silicate glasses failed against redox potentials in melts: under 80% of pairs were in order, and changes were worse than predicting none. A melt compensates each charge and these cells don't, and the errors follow the defect's charge, by about 1 eV for each unit.", "definitions": "A level is the Fermi level at which two relaxed charges are equal in energy, whatever barrier lies between them. A vertical level keeps the atoms of its first charge, and has no attraction between electron and hole. Each method's edges are its own highest filled and lowest empty levels of the same cell with nothing added. They can be tail states, and they and the film's own traps can lie on the miscoordinated atoms that a fast quench leaves. U is the level at which a charge gains an electron less that at which it loses one. It is given only at sites where every carrier is on or beside the defect, so its mean needn't be the difference of the mean levels. A carrier counts as spread if under about half of it lies in a sphere of 15 atoms' volume. So small a cell can't hold a shallow, hydrogen-like state. A state with no unpaired electron is spin-restricted. Each method has its own state of each charge, which is the lowest that it found, except that one with a spread carrier has to be 0.7 eV lower to count, and one with a carrier trapped elsewhere 0.5 eV. Charges that weren't tried can be lower, as the film itself can trap further carriers. A bond is any contact within 0.45 Å of the covalent radii's sum that no third atom bridges at over 80°. Formation energies have the Fermi level at the method's own valence edge, and exchange atoms with Cl₂ molecules. They leave out what the glass itself gained, where undoing the defect shows a gain. An atom's spin or share is that in its Voronoi cell.", "charges_tried": ["+1", "0", "−1"], "site": "4 of 6", "place_angstrom": [5.48, 7.42, 7.38], "the_host_cells_atoms_by_number_of_bonds_in_r2scan": {"Ga": {"4": 9, "5": 5, "6": 1}, "In": {"5": 5, "6": 10}, "O": {"3": 24, "4": 36}, "Zn": {"4": 11, "5": 4}}, "structure_before_relaxing_made_from_the_r2scan_host": {"lattice_angstrom": [[10.903, -0.011, -0.027], [-0.012, 10.698, -0.102], [-0.027, -0.1, 10.955]], "positions_angstrom": {"Ga1": [5.69, 5.49, 4.15], "Ga2": [9.83, 1.01, 4.79], "Ga3": [9.52, 4.23, 11.1], "Ga4": [4.11, -0.54, 3.29], "Ga5": [3.78, 9.61, 0.17], "Ga6": [2.34, 6.7, 9.95], "Ga7": [9.78, 8.36, 5.24], "Ga8": [8.16, 7.44, -0.08], "Ga9": [10.02, 4.22, 5.88], "Ga10": [1.46, 1.82, 6.13], "Ga11": [1.55, 4.39, 7.52], "Ga12": [-0.01, 6.71, 0.47], "Ga13": [7.14, 2.9, 5.71], "Ga14": [5.01, 8.21, 5.47], "Ga15": [5.27, 1.11, 8.09], "In16": [8.59, 1.51, 8.51], "In17": [2.72, 9.09, 8.07], "In18": [6.26, 4.55, 12.26], "In19": [7.21, 10.22, 10.59], "In20": [3.75, 6.66, 1.92], "In21": [1.58, 0.93, 1.96], "In22": [7.14, 10.53, 5.3], "In23": [9.68, 1.56, 0.81], "In24": [7.26, 4.57, 8.95], "In25": [11.16, 9.44, 10.3], "In26": [0.88, 8.36, 2.6], "In27": [9.12, 5.59, 3.28], "In28": [4.13, 5.8, 7.1], "In29": [4.2, 4.17, -1.23], "In30": [3.87, 2.98, 3.33], "O31": [9.85, 7.59, 10.16], "O32": [3.21, 2.49, 10.66], "O33": [10.76, 5.06, 7.33], "O34": [8.02, 0.63, 1.49], "O35": [9.54, 3.87, 1.92], "O36": [7.96, 1.67, 4.49], "O37": [6.08, 3.6, 10.45], "O38": [9.01, 0.54, 6.68], "O39": [3.69, 0.23, 8.37], "O40": [5.23, 7.38, 3.78], "O41": [9.3, 10.7, 9.89], "O42": [10.69, 9.85, 1.39], "O43": [1.63, 2.57, 7.81], "O44": [3.7, 7.79, 6.78], "O45": [4.45, 4.93, 2.85], "O46": [3.91, 9.66, 4.97], "O47": [2.21, 10.51, 0.02], "O48": [7.72, 8.63, 1.25], "O49": [5.56, 3.63, 4.93], "O50": [2.52, 4.99, 6.0], "O51": [9.61, 8.48, 7.1], "O52": [2.04, 9.99, 3.12], "O53": [8.32, 4.37, 5.25], "O54": [5.74, 2.71, 2.07], "O55": [2.07, 6.73, 3.03], "O56": [0.3, 5.04, -0.19], "O57": [-0.04, 4.95, 4.36], "O58": [3.71, 8.11, 9.82], "O59": [3.05, 5.4, 11.16], "O60": [10.59, 1.43, 3.07], "O61": [8.25, 6.23, 7.98], "O62": [0.65, 8.06, 4.85], "O63": [8.11, 5.48, 10.88], "O64": [6.79, 0.59, 8.94], "O65": [1.24, 7.59, 8.7], "O66": [5.65, 6.68, 0.85], "O67": [0.68, 2.01, 0.3], "O68": [3.73, 1.06, 2.41], "O69": [1.96, 3.17, 2.44], "O70": [5.79, 6.15, 5.9], "O71": [6.55, 8.85, 6.33], "O72": [7.79, 3.18, 7.49], "O73": [5.41, 5.67, 8.77], "O74": [10.7, 2.55, 5.58], "O75": [2.7, 5.26, 8.66], "O76": [1.02, 10.36, 8.58], "O77": [4.71, 2.93, 8.02], "O78": [8.9, 2.84, 10.13], "O79": [7.13, 5.43, 2.98], "O80": [0.73, 0.15, 5.84], "O81": [7.06, 8.27, 9.62], "O82": [9.15, 9.87, 4.26], "O83": [2.93, 2.13, 5.09], "O84": [6.08, 10.27, 3.39], "O85": [8.66, 7.05, 4.75], "O86": [10.09, 7.01, 2.05], "O87": [5.94, 1.32, 6.31], "O88": [4.17, 8.82, 1.79], "O89": [1.47, 7.77, 0.44], "O90": [5.23, 10.69, 0.02], "Zn91": [7.69, 8.19, 7.76], "Zn92": [10.29, 6.86, 8.16], "Zn93": [1.55, 6.1, 4.72], "Zn94": [0.2, 3.35, 3.21], "Zn95": [1.78, 3.77, 0.58], "Zn96": [10.51, 10.23, 7.29], "Zn97": [5.43, 7.18, 9.97], "Zn98": [4.33, 2.7, 6.2], "Zn99": [8.96, 9.74, 2.29], "Zn100": [1.98, 9.57, 5.04], "Zn101": [7.74, 6.07, 6.13], "Zn102": [6.83, 1.35, 2.84], "Zn103": [2.18, 1.23, 9.48], "Zn104": [4.72, 1.74, 0.7], "Zn105": [6.16, 8.3, 2.34], "Cl106": [5.48, 7.42, 7.38]}}, "gap_in_hse06_ev": 2.78, "gap_in_r2scan_ev": 1.63, "levels": [{"charges": "+1/0", "above_valence_edge_in_hse06_ev": 2.31, "below_conduction_edge_in_hse06_ev": 0.48, "above_valence_edge_in_r2scan_ev": 1.29, "notes_on_hse06": ["Here a carrier lies mainly on the film's atoms beyond the defect's first neighbours at charge +1, in a trap that the film has anyway or that the defect made."]}, {"charges": "0/−1", "above_valence_edge_in_hse06_ev": 1.08, "below_conduction_edge_in_hse06_ev": 1.71, "above_valence_edge_in_r2scan_ev": 0.22}, {"charges": "+1/−1", "above_valence_edge_in_hse06_ev": 1.69, "below_conduction_edge_in_hse06_ev": 1.09, "above_valence_edge_in_r2scan_ev": 0.75, "notes_on_hse06": ["Here a carrier lies mainly on the film's atoms beyond the defect's first neighbours at charge +1, in a trap that the film has anyway or that the defect made."]}], "vertical_levels": [{"from_charge": "0", "to_charge": "−1", "above_valence_edge_in_hse06_ev": 3.2, "below_conduction_edge_in_hse06_ev": -0.42, "notes_on_hse06": ["Here it lies within the conduction band."]}], "states_in_hse06": [{"charge": "+1", "unpaired_electrons": 0, "carriers": "some trapped elsewhere in the film", "lowest_of_the_charges_tried_at_fermi_levels": "below 1.69 eV", "formation_energy_in_hse06_ev": -0.67, "formation_energy_in_r2scan_ev": -0.01, "correction_included_in_hse06_ev": 0.28, "bonds_of_the_added_Cl": "Zn at 2.44, In at 2.46 Å", "new_bonds_between_anions": ["O71–O84 at 1.46 Å"], "trapped_pairs": [{"what": "two holes, in a new bond", "mainly_on": [{"atom": "O71", "from_the_added_atom_angstrom": 3.0, "bonds": "O at 1.46, Ga at 1.99, Zn at 2.00 Å"}, {"atom": "O84", "from_the_added_atom_angstrom": 3.5, "bonds": "O at 1.46, Ga at 2.08, In at 2.16 Å"}]}], "other_minima": [{"uncorrected_energy_over_this_in_hse06_ev": 0.57, "unpaired_electrons": 0, "carriers": "on or beside the defect"}], "unpaired_electrons_tried_in_either_method": [0, 2], "starts": {"HSE06": 3, "r²SCAN": 36}, "largest_force_ev_per_angstrom": 0.044, "relaxed_positions_of_atoms_that_moved_over_0.15_angstrom": {"Ga1": [5.31, 5.45, 4.19], "Ga3": [9.22, 4.15, 11.26], "Ga4": [3.98, -0.65, 3.26], "Ga5": [3.81, 9.44, 0.28], "Ga8": [8.61, 7.45, 0.2], "Ga12": [0.55, 6.08, 1.19], "Ga14": [4.62, 8.09, 5.24], "In16": [8.36, 1.62, 8.45], "In20": [3.59, 6.52, 1.95], "In22": [7.21, 10.71, 5.3], "In23": [9.83, 1.22, 0.28], "In24": [7.27, 4.77, 8.93], "In25": [11.32, 9.12, 10.23], "In26": [0.66, 8.41, 2.48], "In27": [8.88, 5.63, 3.33], "In30": [3.94, 2.79, 3.3], "O31": [9.8, 7.75, 9.83], "O32": [3.37, 2.42, 10.68], "O34": [8.14, 0.73, 1.35], "O35": [8.53, 3.94, 1.99], "O36": [8.01, 1.82, 4.49], "O37": [6.14, 3.75, 10.45], "O40": [3.86, 6.78, 4.12], "O41": [9.16, 10.63, 9.52], "O42": [10.58, 9.85, 1.23], "O45": [4.4, 4.71, 2.67], "O46": [3.73, 9.69, 4.95], "O47": [2.24, 10.28, 0.08], "O48": [7.8, 8.63, 1.38], "O51": [9.82, 8.51, 7.06], "O52": [1.93, 9.9, 3.04], "O55": [1.61, 6.43, 2.67], "O56": [0.15, 4.58, 0.36], "O57": [-0.13, 4.98, 4.23], "O59": [2.86, 5.31, 11.18], "O62": [0.61, 8.04, 4.64], "O64": [6.61, 0.87, 9.19], "O66": [5.47, 6.56, 0.86], "O67": [0.84, 1.8, 0.18], "O69": [1.98, 3.01, 2.46], "O70": [5.7, 6.4, 5.8], "O71": [6.09, 8.63, 4.01], "O72": [7.75, 3.34, 7.48], "O79": [6.78, 5.89, 3.08], "O81": [7.15, 8.2, 9.87], "O84": [6.0, 10.04, 3.65], "O86": [9.87, 6.87, 1.79], "O88": [4.14, 8.63, 1.92], "O89": [1.35, 7.59, 0.43], "O90": [5.25, 10.52, 0.16], "Zn91": [8.28, 8.16, 8.32], "Zn92": [10.47, 6.82, 8.1], "Zn93": [1.67, 6.1, 4.61], "Zn94": [0.4, 3.25, 3.51], "Zn95": [1.87, 3.52, 0.57], "Zn96": [10.43, 10.34, 7.46], "Zn98": [4.23, 2.82, 6.2], "Zn99": [8.87, 9.93, 2.34], "Zn100": [1.82, 9.61, 4.99], "Zn101": [7.61, 6.29, 6.09], "Zn102": [7.66, 2.17, 2.59], "Zn104": [4.86, 1.62, 0.73], "Zn105": [6.31, 7.75, 2.23], "Cl106": [6.45, 9.1, 6.99]}}, {"charge": "0", "unpaired_electrons": 1, "carriers": "on or beside the defect", "formation_energy_in_hse06_ev": 1.63, "formation_energy_in_r2scan_ev": 1.28, "bonds_of_the_added_Cl": "Zn at 2.38 Å", "atoms_with_most_spin": [{"atom": "O71", "spin": 0.64, "from_the_added_atom_angstrom": 2.3, "bonds": "Ga at 1.87, In at 2.08 Å"}, {"atom": "Cl106", "spin": 0.32}], "other_minima": [{"uncorrected_energy_over_this_in_hse06_ev": -0.09, "unpaired_electrons": 1, "carriers": "some trapped elsewhere in the film"}], "unpaired_electrons_tried_in_either_method": [1], "starts": {"HSE06": 2, "r²SCAN": 30}, "largest_force_ev_per_angstrom": 0.031, "relaxed_positions_of_atoms_that_moved_over_0.15_angstrom": {"Ga1": [5.59, 5.29, 4.24], "Ga4": [4.33, -0.53, 3.19], "Ga8": [8.74, 7.38, 0.36], "Ga12": [0.94, 6.05, 1.15], "Ga14": [4.84, 8.24, 5.32], "Ga15": [5.23, 1.25, 8.17], "In16": [8.46, 1.58, 8.51], "In18": [6.46, 4.49, 12.21], "In23": [9.68, 1.29, 0.53], "In25": [11.26, 9.2, 10.24], "In26": [0.61, 8.39, 2.47], "In30": [3.72, 2.92, 3.27], "O31": [9.83, 7.69, 9.88], "O35": [9.37, 3.89, 2.02], "O40": [5.04, 7.24, 3.79], "O41": [9.13, 10.65, 9.67], "O42": [10.48, 9.82, 1.21], "O45": [4.14, 4.89, 3.17], "O46": [3.84, 9.71, 4.82], "O48": [8.02, 8.24, 1.84], "O49": [5.66, 3.48, 4.86], "O51": [9.78, 8.45, 7.09], "O52": [1.88, 9.87, 2.97], "O55": [1.79, 6.52, 2.77], "O56": [0.39, 4.8, -0.04], "O59": [2.89, 5.46, 11.29], "O62": [0.63, 8.02, 4.69], "O64": [6.62, 1.06, 9.29], "O65": [1.4, 7.62, 8.66], "O66": [5.55, 6.48, 0.96], "O67": [0.7, 1.76, 0.19], "O69": [1.82, 3.07, 2.36], "O70": [5.76, 6.0, 5.94], "O71": [6.63, 8.64, 5.64], "O81": [7.26, 8.19, 10.25], "O84": [6.12, 10.54, 3.43], "O86": [10.17, 6.74, 1.76], "O87": [6.02, 1.33, 6.44], "Zn91": [8.29, 8.13, 8.52], "Zn92": [10.51, 6.82, 8.13], "Zn94": [0.06, 3.26, 3.17], "Zn95": [1.75, 3.44, 0.44], "Zn97": [5.6, 7.21, 10.14], "Zn99": [8.81, 9.88, 2.4], "Zn100": [1.9, 9.63, 4.87], "Zn101": [7.68, 6.29, 6.13], "Zn102": [6.9, 1.53, 2.83], "Zn105": [6.42, 7.59, 2.46], "Cl106": [6.25, 9.14, 7.81]}}, {"charge": "−1", "unpaired_electrons": 0, "lowest_of_the_charges_tried_at_fermi_levels": "above 1.69 eV", "formation_energy_in_hse06_ev": 2.71, "formation_energy_in_r2scan_ev": 1.5, "correction_included_in_hse06_ev": 0.01, "bonds_of_the_added_Cl": "Ga at 2.60 Å", "other_minima": [{"uncorrected_energy_over_this_in_hse06_ev": 0.32, "unpaired_electrons": 0}], "unpaired_electrons_tried_in_either_method": [0], "starts": {"HSE06": 2, "r²SCAN": 20}, "largest_force_ev_per_angstrom": 0.025, "relaxed_positions_of_atoms_that_moved_over_0.15_angstrom": {"Ga1": [5.55, 5.47, 4.19], "Ga2": [9.66, 0.96, 4.81], "Ga3": [9.52, 4.49, 11.07], "Ga4": [3.98, -0.52, 3.16], "Ga6": [2.37, 6.8, 9.78], "Ga7": [8.8, 8.59, 5.39], "Ga8": [8.55, 7.58, 0.5], "Ga9": [10.26, 4.04, 5.71], "Ga10": [1.65, 1.58, 6.2], "Ga11": [1.71, 4.32, 7.45], "Ga12": [0.71, 6.46, 1.14], "Ga14": [5.29, 8.12, 5.41], "Ga15": [5.18, 1.36, 8.16], "In16": [8.54, 1.49, 8.31], "In17": [2.76, 9.32, 7.99], "In18": [6.45, 4.65, 12.21], "In19": [7.11, 10.33, 10.43], "In21": [1.37, 0.72, 2.02], "In22": [6.28, 10.74, 5.02], "In23": [9.5, 1.78, 0.42], "In25": [11.21, 9.32, 10.43], "In26": [0.41, 8.46, 3.22], "In28": [4.18, 6.07, 7.21], "In29": [4.2, 4.31, -1.13], "In30": [3.66, 2.98, 3.31], "O31": [9.8, 7.83, 10.19], "O33": [11.01, 5.08, 7.0], "O34": [7.98, 0.78, 1.33], "O35": [9.33, 3.81, 1.8], "O36": [7.82, 1.55, 4.47], "O38": [9.22, 0.47, 6.63], "O39": [3.65, 0.42, 8.46], "O40": [5.06, 7.32, 3.71], "O41": [9.14, 10.88, 9.75], "O42": [10.77, 9.75, 1.52], "O44": [3.71, 7.95, 6.53], "O45": [3.9, 5.04, 3.36], "O46": [4.32, 9.75, 4.88], "O48": [7.89, 8.62, 1.84], "O50": [2.84, 4.89, 6.02], "O52": [2.02, 9.84, 3.35], "O53": [8.51, 4.23, 5.16], "O54": [5.5, 2.92, 2.06], "O55": [1.74, 6.72, 2.66], "O56": [0.41, 5.01, 0.08], "O57": [0.07, 4.77, 4.16], "O60": [10.39, 1.31, 3.08], "O61": [8.21, 6.01, 8.03], "O62": [1.09, 7.59, 5.09], "O63": [8.12, 5.66, 11.09], "O64": [6.68, 1.12, 9.14], "O65": [1.49, 7.67, 8.3], "O67": [0.59, 1.88, 0.32], "O68": [3.48, 1.08, 2.37], "O69": [1.79, 3.12, 2.42], "O70": [5.88, 6.28, 5.91], "O71": [7.04, 8.85, 4.96], "O74": [10.87, 2.29, 5.55], "O76": [0.93, 10.37, 8.81], "O77": [4.68, 3.16, 8.05], "O78": [8.98, 3.17, 9.9], "O80": [1.51, -0.25, 6.37], "O81": [7.24, 8.27, 10.15], "O82": [9.7, 9.72, 4.21], "O84": [5.87, 10.59, 2.99], "O85": [9.01, 6.84, 4.95], "O87": [5.87, 1.51, 6.4], "O89": [1.5, 7.77, 0.17], "Zn91": [8.59, 7.78, 8.64], "Zn92": [11.18, 7.11, 6.83], "Zn93": [1.83, 5.77, 4.45], "Zn94": [-0.02, 3.19, 2.99], "Zn95": [1.71, 3.59, 0.55], "Zn96": [10.68, 10.12, 7.28], "Zn97": [5.6, 7.26, 10.08], "Zn98": [4.24, 3.14, 6.21], "Zn99": [9.0, 10.13, 2.29], "Zn100": [2.42, 9.09, 5.18], "Zn101": [7.86, 5.9, 6.2], "Zn102": [6.77, 1.57, 2.62], "Zn103": [2.06, 1.23, 9.58], "Zn104": [4.55, 1.73, 0.73], "Cl106": [6.22, 9.15, 7.61]}}]}